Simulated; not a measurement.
{"formula": "Zn4TeSe3", "space_group": "P-43m", "property": "point defect", "of": {"defect": "Se on Te's site"}, "method": {"name": "HSE06 supercell at one k-point, with the atoms relaxed from where r²SCAN+rVV10 left them after a search in PBEsol, and corrected for its size, with r²SCAN+rVV10's changes of energy in a larger supercell of 96 atoms", "program": "VASP 6.6.1, with our DFT code for the band gap and the permittivities, and pydefect 0.10.1 for the correction", "known_error": "This sort of defect wasn't checked systematically, but donors' levels deeper than 0.1 eV were 0.3 eV from measured ones on average, and anion vacancies' 0.5 eV; those tests had no larger supercell and no relaxation in the hybrid."}, "notes": ["Charges from +2 to −2 were calculated, in a supercell of 48 atoms whose images lie 10.0 Å apart. There, at one mean-value k-point, away from Γ, VASP relaxed 15 defect structures with PBEsol, and then, with r²SCAN+rVV10, the best at each charge that the defect held. A relaxation stops, often at its first step in the second functional, once it is predicted to gain under 4 meV more in the first or 8 meV in the second, and that gain is counted. One that runs out of steps may have up to 50 meV left. The size correction (after Kumagai and Oba) uses a static permittivity of 9.7.", "An electron that might trap itself beside it wasn't sought. Only the nearest neighbours are listed, so longer bonds may be left out.", "The remaining notes are on the crystal's structure and ground state.", "The gap in r²SCAN+rVV10 is typically 20 to 30% too narrow, by our tests.", "With spin–orbit coupling a gap in r²SCAN+rVV10 is usually too narrow, so it needn't be nearer the real one than the gap without."], "caution": "Some of these results are doubtful; see the notes after them.", "values": {"host_band_gap_eV": 2.13, "stable_charges": [0], "transition_levels": []}, "structure": {"cell": {"a": 5.754}, "sites": [["Zn", "4e", 0.2591, 0.2591, 0.2591], ["Te", "1a", 0, 0, 0], ["Se", "3c", 0, 0.5, 0.5]], "relaxed_in": "r²SCAN+rVV10", "starting_structure": "an ordered model of a disordered alloy, made by putting other elements into a structure from the Materials Project or the Crystallography Open Database and relaxing it with the learned potential PET-OMat"}, "ground_state": {"method": "r²SCAN+rVV10", "program": "our DFT code", "energy_above_hull_meV_per_atom": 20, "magnetic_order": "none"}, "notes_on_the_results": {"notes": ["VASP then relaxed the perfect cell and four of the defect's structures in HSE06, on the same lattice but without dispersion forces. The perfect cell's atoms hardly moved. The valence-band top is the perfect cell's highest level, moved by r²SCAN's step from its k-point to the true top, and the gap of 2.1 eV is HSE06's by our DFT code. These values leave out spin–orbit coupling, which narrows the ground state's gap by 0.17 eV.", "With r²SCAN+rVV10, VASP also relaxed the states that are stable or nearly so in a larger supercell, of 96 atoms whose images lie 14.1 Å apart, and corrected them likewise. That changed their energies by 0.00 eV at 0. HSE06 wasn't run in that cell, and its energies at those charges are given the same changes.", "The defect is neutral at every Fermi level, with no level found in the gap. No positive state was found to be stable in the gap. No negative state was found to be stable in the gap.", "Counting from the valence-band top, the study from r²SCAN+rVV10's energies, in the same gap, has no level in the gap.", "At a charge of 0, it has 4 Zn at 2.45 Å, where Te had 4 Zn at 2.58 Å.", "The defect's own relaxation in HSE06 gained 0.02 eV at +2, 0.00 eV at 0, 0.02 eV at −1 and 0.01 eV at −2.", "At a charge of −2 at least one starting structure didn't settle, or rearranged the whole cell, and is left out."]}, "run_times": {"this_property": ["Our DFT code, r²SCAN single point, 2 runs (8 atoms): 8 s (54 k-points) and 8 s (256 k-points) on 4 vCPUs (AMD EPYC).", "Our DFT code, r²SCAN single point with band energies, 3 runs (8 atoms): from 7 s (54 k-points, bands at 3 k-points) to 10 s (54 k-points, bands at 36 k-points) on 4 vCPUs (AMD EPYC), summing to 25 s.", "Our DFT code, HSE06 single point (8 atoms, 54 k-points): 17 s on 16 vCPUs (AMD EPYC).", "Our DFT code, r²SCAN DFPT Γ-point phonons, permittivity and Born charges with their ground state (8 atoms, 5×5×5 k-mesh, 7×7×7 k-mesh for the density and further k-points of its own for the field's response): 40 s on 16 vCPUs (AMD EPYC).", "pydefect, finite-size charge corrections, 20 runs: 1 to 3 s each on 4 vCPUs, summing to 40 s.", "Its runs, timed or not, include those on the perfect crystal, and the semilocal search for the defect's structures."]}}